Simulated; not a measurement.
{"material": "ZrRu on H-terminated diamond(001)", "family": "contacts to diamond", "design": {"semiconductor": "diamond", "face": "(001)", "contact": "ZrRu", "termination": "H"}, "name": "ZrRu on H-terminated diamond(001)", "semiconductor": "diamond", "semiconductor_face": "(001)", "contact": "ZrRu", "contact_structure": "relaxed from COD 1539013", "contact_space_group": "Pm-3m", "spin": "none, so any magnetic order is left out", "terminating_element": "H", "segregated_element": null, "method": "Periodic cells of alternating semiconductor and contact, each with two interfaces and its own orientation of the contact, which takes the strain. The learned potential PET-MAD chose each cell's endings and arrangement. Our DFT code then relaxed all but the semiconductor's middle in r²SCAN (PAW, 480 eV). A barrier joins r²SCAN's Fermi level to the bulk's HSE06 band edges through the electrostatic potential in that middle, with spin–orbit coupling in the valence edge. It and the interface energy are means of the cell's two interfaces. The interface energy is against the bulk semiconductor and the strained contact, whose strain energy is the learned potential's, at the chemical potentials given, which are in the middle of any range that is left free, and against the pure element for any added atoms. That with no reservoir has each cell at the potentials that favour it least, of those that the two crystals allow. A relaxation has settled once its forces are under 0.12 eV/Å and the next step promises under 0.03 eV, or once they are under 0.35 eV/Å and two steps have gained under 0.03 eV.", "check_against_measurements": {"summary": "This method failed its comparison with measurements on such contacts. Against published hole barriers of 38 contacts on bare or terminated diamond, it was 0.62 eV off (root mean square), and 0.31 eV too high on average. The difference between two contacts or terminations was 0.66 eV off, which ties with the 0.67 eV of predicting none. Compounds and interface energies are unchecked. That comparison came before terminated faces were made to keep their order, and a rerun of most of those cases was no better. The calculated gap is 5.30 eV, against a measured 5.47 (as quoted by Baumann and Nemanich, Journal of Applied Physics 83, 2072, 1998). So these values are this method's, and aren't known to be a real contact's.", "properties": {}}, "notes": ["with one cell, the barrier is that of the arrangement found, and another search could give a different one", "every interface is clean and at 0 K; the search lets the outer 3 to 4 Å of each crystal mix, which for a reactive metal can take up most or all of the contact, as that may be only 11 Å thick", "the search is short and can miss the lowest arrangement, and the barriers have no image lowering or band bending", "the k-mesh is shifted to leave out the zone's centre, so states at a band's very edge aren't sampled; a negative barrier means that the Fermi level lies in the band, and its size is rough", "VASP supplied the band edges' small steps from the k-mesh to the true extrema, and the spin–orbit shift", "each face has one terminating atom for each of its outer atoms, and the search favoured arrangements that keep that layer on it under the contact"], "electron_barrier_eV": 3.59, "hole_barrier_eV": 1.7, "hse06_band_gap_eV": 5.3, "interface_energy_J_per_m2": 2.44, "interface_energy_with_no_reservoir_J_per_m2": 2.79, "values_are": "means over the cells", "cells_without_a_result": 0, "barrier_standard_error_eV": 0.14, "barrier_standard_error_is": "from the 0.14 eV by which such a contact's cells usually scatter", "chemical_potentials_against_the_elements_eV": {"C": 0.0, "Zr": -0.73, "Ru": -0.73}, "cells": [{"contact_face": "(100)", "contact_strains_percent": [-2.3, -2.3], "area_angstrom2": 50.7, "formula": "C168H16Ru20Zr23", "electron_barrier_eV": 3.59, "hole_barrier_eV": 1.7, "interface_energy_J_per_m2": 2.44, "rough_electron_barriers_at_the_semiconductors_upper_and_lower_faces_from_the_field_in_its_middle_eV": [3.5, 3.69], "k_mesh": [4, 4, 1], "largest_force_eV_per_angstrom": 0.305, "relaxation_settled": true, "thickest_mixed_layer_angstrom": 0.0, "contact_atoms": 43, "contact_atoms_over_3.6_angstrom_from_the_semiconductors": 43, "structure_from_the_learned_potential": {"lattice_angstrom": [[5.035, 5.035, 0.0], [-5.035, 5.035, 0.0], [-1.577, -3.438, 37.74]], "species": ["Ru", "Ru", "Ru", "Ru", "Ru", "Zr", "Zr", "Zr", "Zr", "H", "H", "H", "H", "H", "H", "H", "H", "C", "C", "C", "C", "C", "C", "C", "C", "C", "C", "C", "C", "C", "C", "C", "C", "C", "C", "C", "C", "C", "C", "C", "C", "C", "C", "C", "C", "C", "C", "C", "C", "C", "C", "C", "C", "C", "C", "C", "C", "C", "C", "C", "C", "C", "C", "C", "C", "C", "C", "C", "C", "C", "C", "C", "C", "C", "C", "C", "C", "C", "C", "C", "C", "C", "C", "C", "C", "C", "C", "C", "C", "C", "C", "C", "C", "C", "C", "C", "C", "C", "C", "C", "C", "C", "C", "C", "C", "C", "C", "C", "C", "C", "C", "C", "C", "C", "C", "C", "C", "C", "C", "C", "C", "C", "C", "C", "C", "C", "C", "C", "C", "C", "C", "C", "C", "C", "C", "C", "C", "C", "C", "C", "C", "C", "C", "C", "C", "C", "C", "C", "C", "C", "C", "C", "C", "C", "C", "C", "C", "C", "C", "C", "C", "C", "C", "C", "C", "C", "C", "C", "C", "C", "C", "C", "C", "C", "C", "C", "C", "C", "C", "C", "C", "C", "C", "C", "C", "H", "H", "H", "H", "H", "H", "H", "H", "Zr", "Zr", "Zr", "Zr", "Ru", "Ru", "Ru", "Ru", "Ru", "Zr", "Zr", "Zr", "Zr", "Zr", "Ru", "Ru", "Ru", "Ru", "Ru", "Zr", "Zr", "Zr", "Zr", "Zr", "Ru", "Ru", "Ru", "Ru", "Ru", "Zr", "Zr", "Zr", "Zr", "Zr"], "cartesian_positions_angstrom": [[-2.227, 6.761, -12.909], [0.879, 5.727, -12.904], [-0.138, 2.621, -12.909], [-3.257, 3.642, -12.905], [3.848, 4.69, -12.767], [-3.944, 5.561, -11.35], [-0.322, 7.459, -11.344], [2.999, 6.949, -11.346], [1.57, 3.821, -11.32], [-1.258, 5.004, -8.968], [1.252, 5.054, -8.944], [-1.237, 2.518, -8.949], [1.246, 7.57, -8.949], [-1.299, 7.547, -8.944], [3.78, 5.015, -8.946], [-3.772, 5.024, -8.94], [1.244, 2.492, -8.946], [1.261, 4.579, -7.94], [-1.259, 4.59, -7.947], [-1.264, 2.971, -7.936], [3.777, 4.582, -7.935], [1.257, 2.962, -7.937], [-3.775, 4.578, -7.924], [1.254, 8.0, -7.924], [-1.261, 8.007, -7.932], [0.001, 4.943, -7.138], [-2.516, 4.944, -7.134], [2.521, 4.94, -7.132], [-0.003, 9.976, -7.131], [-0.005, 2.604, -7.132], [-2.519, 2.604, -7.129], [-0.007, 7.642, -7.131], [2.517, 2.608, -7.131], [-0.004, 6.294, -6.324], [-2.514, 6.292, -6.319], [2.516, 6.287, -6.317], [0.001, 1.252, -6.319], [-2.516, 3.778, -6.148], [-0.003, 3.776, -6.149], [2.516, 3.775, -6.144], [-0.0, 8.81, -6.141], [-1.258, 1.257, -5.395], [-1.257, 6.29, -5.389], [1.253, 6.29, -5.394], [-3.776, 6.289, -5.395], [-1.26, 3.774, -5.294], [3.774, 3.777, -5.294], [1.256, 3.775, -5.296], [1.261, 8.81, -5.293], [-1.258, 2.505, -4.453], [-1.257, 7.542, -4.452], [1.258, 2.502, -4.453], [3.776, 5.046, -4.451], [-1.259, 5.041, -4.448], [-3.778, 5.044, -4.45], [1.258, 7.54, -4.453], [1.261, 5.044, -4.449], [0.0, 0.0, -3.561], [0.0, 2.518, -3.561], [-2.518, 2.518, -3.561], [-2.518, 5.036, -3.561], [2.518, 2.518, -3.561], [2.518, 5.036, -3.561], [0.0, 5.036, -3.561], [0.0, 7.553, -3.561], [0.0, 1.259, -2.67], [0.0, 3.777, -2.67], [-2.518, 3.777, -2.67], [-2.518, 6.294, -2.67], [2.518, 3.777, -2.67], [2.518, 6.294, -2.67], [0.0, 6.294, -2.67], [0.0, 8.812, -2.67], [-3.777, 3.777, -1.78], [1.259, 1.259, -1.78], [-1.259, 1.259, -1.78], [-1.259, 3.777, -1.78], [-1.259, 6.294, -1.78], [3.777, 3.777, -1.78], [1.259, 3.777, -1.78], [1.259, 6.294, -1.78], [-3.777, 5.036, -0.89], [1.259, 2.518, -0.89], [-1.259, 2.518, -0.89], [-1.259, 5.036, -0.89], [-1.259, 7.553, -0.89], [3.777, 5.036, -0.89], [1.259, 5.036, -0.89], [1.259, 7.553, -0.89], [-2.518, 2.518, 0.0], [-2.518, 5.036, 0.0], [0.0, 0.0, 0.0], [0.0, 2.518, 0.0], [0.0, 5.036, 0.0], [0.0, 7.553, 0.0], [2.518, 2.518, 0.0], [2.518, 5.036, 0.0], [-2.518, 3.777, 0.89], [-2.518, 6.294, 0.89], [0.0, 1.259, 0.89], [0.0, 3.777, 0.89], [0.0, 6.294, 0.89], [0.0, 8.812, 0.89], [2.518, 3.777, 0.89], [2.518, 6.294, 0.89], [-1.259, 1.259, 1.78], [-1.259, 3.777, 1.78], [-3.777, 3.777, 1.78], [1.259, 1.259, 1.78], [1.259, 3.777, 1.78], [1.259, 6.294, 1.78], [-1.259, 6.294, 1.78], [3.777, 3.777, 1.78], [-1.259, 2.518, 2.67], [-1.259, 5.036, 2.67], [-3.777, 5.036, 2.67], [1.259, 2.518, 2.67], [1.259, 5.036, 2.67], [1.259, 7.553, 2.67], [-1.259, 7.553, 2.67], [3.777, 5.036, 2.67], [0.0, 0.0, 3.561], [0.0, 2.518, 3.561], [-2.518, 2.518, 3.561], [-2.518, 5.036, 3.561], [2.518, 2.518, 3.561], [2.518, 5.036, 3.561], [0.0, 5.036, 3.561], [0.0, 7.553, 3.561], [2.514, 3.774, 4.444], [-2.521, 6.294, 4.44], [2.518, 6.298, 4.442], [-2.519, 3.774, 4.445], [-0.004, 8.814, 4.447], [0.004, 1.257, 4.452], [-0.002, 6.291, 4.451], [-0.001, 3.779, 4.456], [1.27, 3.782, 5.338], [3.763, 3.78, 5.337], [1.272, 6.298, 5.332], [-3.762, 6.305, 5.334], [3.765, 6.296, 5.333], [-1.275, 3.779, 5.335], [-3.769, 3.782, 5.334], [-1.276, 6.296, 5.333], [-3.758, 5.045, 6.22], [1.27, 5.043, 6.228], [1.273, 2.523, 6.225], [1.274, 7.556, 6.225], [3.766, 5.039, 6.226], [-1.273, 5.037, 6.223], [-1.271, 7.553, 6.225], [-1.277, 2.52, 6.222], [-0.004, 5.045, 7.066], [0.006, 0.004, 7.067], [-0.0, 7.559, 7.065], [-0.002, 2.521, 7.064], [2.52, 5.039, 7.167], [2.518, 2.525, 7.167], [-2.517, 5.044, 7.168], [-2.518, 2.52, 7.171], [0.007, 8.816, 7.916], [-0.004, 3.783, 7.913], [0.001, 6.302, 7.918], [0.001, 1.263, 7.918], [-2.516, 3.785, 8.086], [2.518, 3.78, 8.093], [2.514, 6.297, 8.095], [-2.519, 6.302, 8.096], [1.172, 8.823, 8.904], [-1.169, 6.297, 8.908], [1.165, 3.788, 8.898], [1.166, 6.301, 8.909], [-1.162, 8.821, 8.9], [-1.168, 1.271, 8.902], [-1.172, 3.785, 8.904], [1.164, 1.262, 8.905], [-4.226, 5.042, 9.712], [0.807, 7.564, 9.712], [-0.808, 7.562, 9.709], [-0.816, 2.527, 9.709], [-0.805, 5.038, 9.707], [0.804, 5.041, 9.704], [0.796, 2.526, 9.695], [4.232, 5.045, 9.703], [-3.801, 5.051, 10.728], [1.244, 7.57, 10.728], [-1.246, 2.537, 10.726], [-1.275, 7.55, 10.718], [1.236, 5.037, 10.719], [1.255, 2.518, 10.706], [-1.238, 5.058, 10.727], [3.802, 5.035, 10.72], [-0.603, 7.566, 13.273], [1.135, 2.975, 13.291], [-2.026, 4.426, 13.292], [2.546, 6.132, 13.308], [0.259, 5.274, 14.711], [1.305, 8.242, 14.856], [-2.708, 6.315, 14.864], [3.227, 4.223, 14.862], [-0.779, 2.301, 14.866], [2.277, 6.265, 16.555], [1.25, 3.259, 16.545], [0.261, 0.237, 16.432], [-0.728, 7.289, 16.541], [-1.755, 4.283, 16.542], [-0.751, 2.248, 18.192], [3.285, 4.263, 18.192], [-2.765, 6.283, 18.188], [1.271, 8.297, 18.19], [0.26, 5.273, 18.196], [2.279, 6.282, 19.879], [1.269, 3.262, 19.846], [0.259, 0.242, 19.815], [-0.741, 7.292, 19.844], [-1.757, 4.268, 19.845], [-0.751, 2.257, 21.507], [3.285, 4.273, 21.507], [-2.762, 6.284, 21.5], [1.264, 8.294, 21.506], [0.263, 5.273, 21.509], [2.275, 6.285, 23.265], [1.281, 3.267, 23.148], [0.259, 0.262, 23.142], [-0.744, 7.278, 23.144], [-1.771, 4.271, 23.147]]}, "structure_relaxed_in_r2scan": {"lattice_angstrom": [[5.035, 5.035, 0.0], [-5.035, 5.035, 0.0], [-1.619, -3.385, 38.817]], "species": ["Ru", "Ru", "Ru", "Ru", "Ru", "Zr", "Zr", "Zr", "Zr", "H", "H", "H", "H", "H", "H", "H", "H", "C", "C", "C", "C", "C", "C", "C", "C", "C", "C", "C", "C", "C", "C", "C", "C", "C", "C", "C", "C", "C", "C", "C", "C", "C", "C", "C", "C", "C", "C", "C", "C", "C", "C", "C", "C", "C", "C", "C", "C", "C", "C", "C", "C", "C", "C", "C", "C", "C", "C", "C", "C", "C", "C", "C", "C", "C", "C", "C", "C", "C", "C", "C", "C", "C", "C", "C", "C", "C", "C", "C", "C", "C", "C", "C", "C", "C", "C", "C", "C", "C", "C", "C", "C", "C", "C", "C", "C", "C", "C", "C", "C", "C", "C", "C", "C", "C", "C", "C", "C", "C", "C", "C", "C", "C", "C", "C", "C", "C", "C", "C", "C", "C", "C", "C", "C", "C", "C", "C", "C", "C", "C", "C", "C", "C", "C", "C", "C", "C", "C", "C", "C", "C", "C", "C", "C", "C", "C", "C", "C", "C", "C", "C", "C", "C", "C", "C", "C", "C", "C", "C", "C", "C", "C", "C", "C", "C", "C", "C", "C", "C", "C", "C", "C", "C", "C", "C", "C", "H", "H", "H", "H", "H", "H", "H", "H", "Zr", "Zr", "Zr", "Zr", "Ru", "Ru", "Ru", "Ru", "Ru", "Zr", "Zr", "Zr", "Zr", "Zr", "Ru", "Ru", "Ru", "Ru", "Ru", "Zr", "Zr", "Zr", "Zr", "Zr", "Ru", "Ru", "Ru", "Ru", "Ru", "Zr", "Zr", "Zr", "Zr", "Zr"], "cartesian_positions_angstrom": [[-2.23, 6.736, -13.656], [0.911, 5.713, -13.663], [-0.116, 2.57, -13.662], [-3.253, 3.598, -13.658], [3.856, 4.656, -13.535], [-3.975, 5.544, -12.145], [-0.284, 7.466, -12.144], [2.984, 6.871, -12.139], [1.632, 3.773, -12.145], [-1.259, 5.009, -8.961], [1.256, 5.017, -8.955], [-1.264, 2.537, -8.961], [1.253, 7.563, -8.954], [-1.262, 7.578, -8.963], [3.782, 5.02, -8.952], [-3.785, 5.0, -8.964], [1.258, 2.531, -8.947], [1.258, 4.585, -7.942], [-1.261, 4.588, -7.947], [-1.261, 2.968, -7.946], [3.783, 4.593, -7.943], [1.26, 2.965, -7.937], [-3.776, 4.578, -7.945], [1.257, 7.993, -7.941], [-1.256, 8.006, -7.948], [-0.002, 4.947, -7.136], [-2.52, 4.941, -7.136], [2.52, 4.939, -7.136], [0.006, 9.978, -7.132], [-0.006, 2.608, -7.132], [-2.516, 2.605, -7.135], [-0.002, 7.643, -7.133], [2.523, 2.609, -7.131], [-0.002, 6.296, -6.324], [-2.516, 6.29, -6.327], [2.517, 6.29, -6.327], [0.002, 1.257, -6.325], [-2.516, 3.773, -6.144], [-0.004, 3.778, -6.142], [2.52, 3.776, -6.139], [0.0, 8.81, -6.141], [-1.259, 1.257, -5.401], [-1.259, 6.295, -5.397], [1.258, 6.289, -5.401], [-3.774, 6.29, -5.4], [-1.262, 3.774, -5.288], [3.778, 3.778, -5.289], [1.258, 3.775, -5.294], [1.26, 8.81, -5.294], [-1.258, 2.502, -4.454], [-1.258, 7.542, -4.453], [1.259, 2.504, -4.454], [3.776, 5.047, -4.451], [-1.258, 5.047, -4.453], [-3.776, 5.043, -4.453], [1.258, 7.538, -4.457], [1.26, 5.045, -4.452], [0.0, 0.0, -3.561], [0.0, 2.518, -3.561], [-2.518, 2.518, -3.561], [-2.518, 5.036, -3.561], [2.518, 2.518, -3.561], [2.518, 5.036, -3.561], [0.0, 5.036, -3.561], [0.0, 7.553, -3.561], [0.0, 1.259, -2.67], [0.0, 3.777, -2.67], [-2.518, 3.777, -2.67], [-2.518, 6.294, -2.67], [2.518, 3.777, -2.67], [2.518, 6.294, -2.67], [0.0, 6.294, -2.67], [0.0, 8.812, -2.67], [-3.777, 3.777, -1.78], [1.259, 1.259, -1.78], [-1.259, 1.259, -1.78], [-1.259, 3.777, -1.78], [-1.259, 6.294, -1.78], [3.777, 3.777, -1.78], [1.259, 3.777, -1.78], [1.259, 6.294, -1.78], [-3.777, 5.036, -0.89], [1.259, 2.518, -0.89], [-1.259, 2.518, -0.89], [-1.259, 5.036, -0.89], [-1.259, 7.553, -0.89], [3.777, 5.036, -0.89], [1.259, 5.036, -0.89], [1.259, 7.553, -0.89], [-2.518, 2.518, 0.0], [-2.518, 5.036, 0.0], [0.0, 0.0, 0.0], [0.0, 2.518, 0.0], [0.0, 5.036, 0.0], [0.0, 7.553, 0.0], [2.518, 2.518, 0.0], [2.518, 5.036, 0.0], [-2.518, 3.777, 0.89], [-2.518, 6.294, 0.89], [0.0, 1.259, 0.89], [0.0, 3.777, 0.89], [0.0, 6.294, 0.89], [0.0, 8.812, 0.89], [2.518, 3.777, 0.89], [2.518, 6.294, 0.89], [-1.259, 1.259, 1.78], [-1.259, 3.777, 1.78], [-3.777, 3.777, 1.78], [1.259, 1.259, 1.78], [1.259, 3.777, 1.78], [1.259, 6.294, 1.78], [-1.259, 6.294, 1.78], [3.777, 3.777, 1.78], [-1.259, 2.518, 2.67], [-1.259, 5.036, 2.67], [-3.777, 5.036, 2.67], [1.259, 2.518, 2.67], [1.259, 5.036, 2.67], [1.259, 7.553, 2.67], [-1.259, 7.553, 2.67], [3.777, 5.036, 2.67], [0.0, 0.0, 3.561], [0.0, 2.518, 3.561], [-2.518, 2.518, 3.561], [-2.518, 5.036, 3.561], [2.518, 2.518, 3.561], [2.518, 5.036, 3.561], [0.0, 5.036, 3.561], [0.0, 7.553, 3.561], [2.517, 3.777, 4.444], [-2.516, 6.295, 4.444], [2.519, 6.294, 4.444], [-2.514, 3.777, 4.443], [0.0, 8.812, 4.457], [0.001, 1.259, 4.459], [0.001, 6.295, 4.46], [-0.002, 3.776, 4.458], [1.273, 3.774, 5.34], [3.761, 3.776, 5.34], [1.277, 6.296, 5.342], [-3.759, 6.293, 5.342], [3.76, 6.297, 5.344], [-1.275, 3.777, 5.344], [-3.758, 3.777, 5.338], [-1.274, 6.292, 5.344], [-3.756, 5.034, 6.23], [1.274, 5.035, 6.226], [1.274, 2.516, 6.229], [1.274, 7.555, 6.23], [3.762, 5.034, 6.228], [-1.269, 5.034, 6.233], [-1.272, 7.553, 6.228], [-1.274, 2.52, 6.234], [0.005, 5.034, 7.068], [0.003, -0.004, 7.06], [-0.001, 7.546, 7.069], [0.003, 2.518, 7.07], [2.517, 5.037, 7.174], [2.519, 2.522, 7.172], [-2.513, 5.037, 7.18], [-2.52, 2.519, 7.18], [-0.003, 8.81, 7.915], [0.004, 3.776, 7.924], [-0.0, 6.289, 7.924], [0.002, 1.254, 7.914], [-2.516, 3.779, 8.106], [2.522, 3.776, 8.102], [2.514, 6.294, 8.103], [-2.511, 6.301, 8.103], [1.165, 8.811, 8.908], [-1.168, 6.297, 8.92], [1.176, 3.779, 8.916], [1.168, 6.292, 8.914], [-1.166, 8.816, 8.914], [-1.166, 1.258, 8.907], [-1.166, 3.777, 8.916], [1.172, 1.257, 8.906], [-4.227, 5.036, 9.718], [0.806, 7.553, 9.717], [-0.814, 7.558, 9.725], [-0.803, 2.515, 9.719], [-0.808, 5.038, 9.724], [0.812, 5.035, 9.724], [0.816, 2.516, 9.717], [4.223, 5.037, 9.727], [-3.802, 5.034, 10.73], [1.23, 7.551, 10.731], [-1.225, 2.523, 10.734], [-1.258, 7.555, 10.735], [1.237, 5.034, 10.737], [1.256, 2.521, 10.728], [-1.239, 5.046, 10.737], [3.798, 5.03, 10.74], [-0.64, 7.503, 13.639], [1.12, 3.051, 13.641], [-2.003, 4.395, 13.65], [2.475, 6.148, 13.643], [0.25, 5.28, 15.019], [1.296, 8.231, 15.157], [-2.711, 6.338, 15.156], [3.194, 4.216, 15.156], [-0.814, 2.332, 15.157], [2.263, 6.276, 16.884], [1.23, 3.265, 16.879], [0.236, 0.25, 16.766], [-0.744, 7.304, 16.879], [-1.783, 4.302, 16.878], [-0.774, 2.256, 18.484], [3.261, 4.28, 18.484], [-2.793, 6.298, 18.488], [1.247, 8.316, 18.491], [0.237, 5.29, 18.497], [2.253, 6.291, 20.184], [1.242, 3.274, 20.16], [0.238, 0.255, 20.129], [-0.771, 7.311, 20.158], [-1.778, 4.271, 20.16], [-0.775, 2.267, 21.83], [3.261, 4.292, 21.829], [-2.787, 6.291, 21.82], [1.239, 8.301, 21.823], [0.246, 5.286, 21.829], [2.247, 6.3, 23.548], [1.256, 3.281, 23.445], [0.219, 0.271, 23.427], [-0.766, 7.283, 23.442], [-1.806, 4.28, 23.443]]}}], "notes_on_the_results": {"notes": ["the search could add or remove atoms at the chemical potentials given, as if from a reservoir, and the interface energy includes what that gained; had the two crystals been their only source, with pure elements left over, the same cells would give 2.79 J/m², or less if those elements reacted in turn"]}, "run_times": ["structure search with the learned potential PET-MAD (227 atoms): 1,558 s on 16 vCPUs (AMD EPYC).", "r²SCAN relaxation in our DFT code (227 atoms): 578 s on 16 vCPUs (Intel Xeon).", "r²SCAN single point in our DFT code (227 atoms): 826 s on 16 vCPUs (Intel Xeon)."]}